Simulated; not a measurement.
{"formula": "Au4GaGe", "space_group": "P4/mmm", "property": "plasma frequency and Fermi velocity", "method": {"name": "r²SCAN", "program": "The DFT code and BoltzTraP2 26.3.1", "known_error": "In our tests on 28 metals, its plasma frequencies missed the measured ones by 13% in the median and were mostly too high, most of all in the magnets Fe and FeSn, at 1.7 and 2.6 times the measured."}, "notes": ["BoltzTraP2 interpolated the bands from 432 irreducible k-points. The sums over the Fermi surface are at 300 K, without spin–orbit coupling. The plasma frequency is Drude's, unscreened. All electrons are taken to have one mean free path λ, which isn't calculated. Correlations that make electrons heavier are left out."], "structure": {"cell": {"a": 4.297, "c": 6.186}, "sites": [["Au", "4i", 0, 0.5, 0.2462], ["Ga", "1a", 0, 0, 0], ["Ge", "1d", 0.5, 0.5, 0.5]], "relaxed_in": "r²SCAN", "starting_structure": "a calculated one from the Alexandria database"}, "values": {"plasma_frequency_eV": 7.64, "rms_fermi_velocity_1e5_m_per_s": 10.9, "resistivity_times_mean_free_path_1e-16_ohm_m2": 9.49, "lowest_plasma_frequency_eV": 7.56, "highest_plasma_frequency_eV": 7.68, "resistivity_times_mean_free_path_along_best_axis_1e-16_ohm_m2": 9.4, "resistivity_times_mean_free_path_along_worst_axis_1e-16_ohm_m2": 9.67}, "ground_state": {"method": "r²SCAN", "program": "dft", "energy_above_hull_meV_per_atom": 92, "magnetic_order": "none"}, "notes_on_the_results": {"notes": ["The plasma frequency is 7.68 eV in the ab plane and 7.56 along c, with a root mean square of 7.64. On their own k-mesh, these sums have 0.35 states per eV and atom at the Fermi level.", "The resistivity times λ is 9.40 × 10⁻¹⁶ Ω m² in the ab plane and 9.67 along c, with a harmonic mean of 9.49."]}, "run_times": {"this_property": ["r²SCAN single point with band energies, 2 runs (6 atoms, 392 k-points): 7 s (bands at 75 k-points) and 8 s (bands at 168 k-points) on 4 vCPUs (AMD EPYC).", "r²SCAN single point with band energies, 3 runs (6 atoms, 392 k-points): from 6 s (bands at 432 k-points) to 7 s (bands at 320 k-points) on 16 vCPUs (AMD EPYC), summing to 19 s.", "BoltzTraP2, band interpolation and Boltzmann transport, 3 runs (6 atoms, 6 bands): from 9 s (75 irreducible k-points) to 12 s (432 irreducible k-points) on 4 vCPUs (AMD EPYC), summing to 31 s.", "Together these used 8.1 vCPU-minutes."]}}